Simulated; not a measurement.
{"formula": "C10H6CuN4NiS4", "space_group": "P4_2/mmc", "property": "electronic permittivity and Born charges", "method": {"name": "HSE06 perturbation theory, with the ions held, on the structure from r²SCAN+rVV10, in its magnetic order", "program": "dft", "known_error": "In our tests of HSE06 on 15 magnetic insulators, beside four in which it gave no value or didn't finish, the electronic permittivity was typically 6% from the measured one, and no crystal's mean error was much over 10%, except in two compounds of Eu, whose values were 20 and 51% too high, but no tested crystal was molecular or hydrogen-bonded."}, "notes": ["The indices and the reflectance, at normal incidence, hold well below the gap and above the vibrations, and the polarisability is by Clausius and Mossotti's relation. A single permittivity is a mean over directions, and the single index and the reflectance follow from the mean electronic permittivity. The principal indices are listed lowest first, and the birefringence is their spread.", "Tensors have x along a and y in the plane of a and b, and a Born tensor is that of the atom at its site's listed position, with a row for each direction of the field. An element's sites are numbered in the structure's order.", "The structure's stability wasn't tested in HSE06.", "The remaining notes are on the crystal's structure and ground state.", "r²SCAN+rVV10 can choose the wrong magnetic order, or give one to a crystal that really has none."], "caution": "Some of these results are doubtful; see the notes after them.", "values": {"electronic_permittivity": 3.64, "refractive_index": 1.91, "principal_refractive_indices": [1.733, 1.733, 2.219], "birefringence": 0.486, "reflectance_below_the_gap": 0.098, "electronic_polarisability_Å3_per_formula_unit": 41.4, "electronic_permittivity_tensor": [[3.0, 0, 0], [0, 3.0, 0], [0, 0, 4.92]], "born_charges_e": [{"site": "Cu", "mean": 2.0, "tensor": [[2.34, 0, 0], [0, 2.34, 0], [0, 0, 1.31]]}, {"site": "Ni", "mean": 0.24, "tensor": [[-0.21, 0, 0], [0, -0.23, 0], [0, 0, 1.17]]}, {"site": "C1", "mean": -0.23, "tensor": [[-0.28, 0, 0], [0, -0.27, 0], [0, 0, -0.16]]}, {"site": "C2", "mean": 0.48, "tensor": [[0.17, 0, 0], [0, -0.2, 0.48], [0, 2.07, 1.48]]}, {"site": "C3", "mean": -0.24, "tensor": [[-0.03, 0, 0], [0, 0.08, 0.58], [0, -1.41, -0.76]]}, {"site": "N", "mean": -0.37, "tensor": [[-0.34, 0, 0], [0, -0.63, -0.45], [0, 0.79, -0.13]]}, {"site": "H1", "mean": 0.28, "tensor": [[0.35, 0, 0], [0, 0.25, 0], [0, 0, 0.25]]}, {"site": "H2", "mean": 0.18, "tensor": [[0.29, 0, 0], [0, 0.19, -0.05], [0, -0.13, 0.07]]}, {"site": "S", "mean": -0.65, "tensor": [[-0.29, 0, 0], [0, -0.33, 0.04], [0, -0.15, -1.32]]}]}, "structure": {"cell": {"a": 6.777, "c": 16.115}, "sites": [["Cu", "2e", 0, 0, 0.25], ["Ni", "2c", 0, 0.5, 0], ["C", "4h", 0.5, 0.5, 0.2127], ["C", "8o", 0, 0.3948, 0.1859], ["C", "8o", 0, 0.3986, 0.3291], ["N", "8o", 0, 0.2957, 0.2575], ["H", "4h", 0.5, 0.5, 0.1465], ["H", "8o", 0, 0.3148, 0.3861], ["S", "8o", 0, 0.2725, 0.093]], "relaxed_in": "r²SCAN+rVV10", "starting_structure": "a measured one from the Crystallography Open Database"}, "ground_state": {"method": "r²SCAN+rVV10", "program": "dft", "energy_above_hull_meV_per_atom": 326, "magnetic_order": "antiferromagnetic"}, "notes_on_the_results": {"notes": ["Where the gap without exact exchange is narrow or closed, as it is here, HSE06's electronic permittivity can be far off.", "The remaining notes are on the crystal's structure and ground state.", "Calculated moments can open a gap as narrow as this crystal's in one that is really a metal, as r²SCAN's do in TaSe₂, though a real gap may also be wider."]}, "run_times": {"this_property": ["HSE06 single point (104 atoms, 8 k-points, spin-polarised): 4.0 min on 16 vCPUs (AMD EPYC).", "HSE06 DFPT permittivity and Born charges with their ground state (104 atoms, 8 k-points, further k-points of its own for the field's response, spin-polarised): 42 min on 32 vCPUs (AMD EPYC).", "Together these used 23 vCPU-hours."]}}